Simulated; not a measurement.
{"formula": "BaMgSiSe4", "space_group": "P2_1/m", "property": "effective masses", "method": {"name": "r²SCAN+rVV10 without spin–orbit coupling or phonons, as the bare bands' conductivity masses, averaged over each edge's carriers at 300 K", "program": "The DFT code and BoltzTraP2 26.3.1", "known_error": "In our tests against HSE06 with spin–orbit coupling, r²SCAN's mean masses were 8% off for the electrons of 12 semiconductors and 13% off for the holes of nine, which were mostly too light."}, "notes": ["A carrier's mass is the harmonic mean over directions.", "The distance to the next band is the least at one k-point, among the states within 0.1 eV of the edge.", "Coordinates of k are in the reciprocal axes of the conventional cell.", "The remaining notes are on the crystal's structure and ground state.", "The gap in r²SCAN+rVV10 is typically 20 to 30% too narrow, by our tests."], "caution": "The crystal's structure or ground state is in some doubt; see the notes after the results.", "structure": {"cell": {"a": 6.295, "b": 7.102, "c": 8.673, "beta": 105.83}, "sites": [["Ba", "2e", 0.2366, 0.25, 0.0633], ["Mg", "2e", 0.1715, 0.25, 0.5174], ["Si", "2e", 0.7807, 0.25, 0.6833], ["Se", "2e", 0.538, 0.25, 0.441], ["Se", "2e", 0.6572, 0.25, 0.903], ["Se", "4f", 0.0309, 0.0071, 0.7139]], "relaxed_in": "r²SCAN+rVV10", "starting_structure": "a calculated one from the Alexandria database"}, "values": {"electron_mass_mₑ": 0.55, "electron_masses_by_direction_mₑ": {"at 14° from the normal to the ab plane": 0.38, "along b": 0.5, "at 14° from a": 1.2}, "electron_density_of_states_mass_mₑ": 0.59, "effective_density_of_conduction_states_at_300_K_per_cm3": 1.1e+19, "conduction_bottom_at": "zone-boundary point k = (0.5, 0, 0)", "distance_to_the_next_conduction_band_eV": 0.53, "hole_mass_mₑ": 0.94, "hole_masses_by_direction_mₑ": {"along b": 0.36, "at 7° from the normal to the bc plane": 3.7, "at 7° from c": 5.7}, "hole_density_of_states_mass_mₑ": 1.5, "effective_density_of_valence_states_at_300_K_per_cm3": 4.7e+19, "valence_top_at": "Γ", "distance_to_the_next_valence_band_eV": 0.69}, "ground_state": {"method": "r²SCAN+rVV10", "program": "dft", "energy_above_hull_meV_per_atom": 78, "magnetic_order": "none"}, "notes_on_the_results": {"notes": ["The remaining notes are on the crystal's structure and ground state.", "Another structure of this formula, one from our own calculations in space group Ama2, lies 67 meV per atom below the crystal."]}, "run_times": {"this_property": ["r²SCAN+rVV10 single point with band energies, 6 runs (14 atoms, 24 k-points): from 10 s (bands at 48 k-points) to 28 s (bands at 320 k-points) on 16 vCPUs (AMD EPYC), summing to 2.3 min.", "BoltzTraP2, band interpolation and Boltzmann transport (14 atoms, 3 bands, 760 irreducible k-points): 22 s on 4 vCPUs (AMD EPYC).", "Together these used 38 vCPU-minutes."]}}